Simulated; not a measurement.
{"material": "amorphous Zr₅₀La₂₉Hf₂₁ oxide", "family": "amorphous high-κ oxides", "design": {"base": "Zr", "second": "Hf", "second_percent": 21, "third": "La", "third_percent": 29, "fourth": null, "fourth_percent": 0, "nitrogen": 0}, "nominal_atomic_percent": {"Hf": 7.36, "La": 10.16, "O": 64.97, "Zr": 17.51}, "method": "One cell of this glass, which learned potentials quenched from the melt and DFT then relaxed. One cell's values scatter about the glass's. Springs kept the hot anions from pairing. So fast a quench leaves more disorder than a real glass has, and the composition may really crystallise or unmix. VASP then calculated the cells in r²SCAN+rVV10 at one k-point, without spin. A cell counts as relaxed if no force is over 0.15 eV/Å. A learned potential proposes how the ions follow a strain or a field, and directions in which it slides are pinned. That can leave one cell's modulus a fifth too high. The moduli are Voigt's averages, an upper bound. Neighbours are counted within 1.32 times the cation's usual distance to its three nearest anions, and their means are over the cations. The mean bond length averages each kind of bond's median. The formation energy is from the elements' crystals and molecules, whose runs had their own cutoff and k-meshes, with no correction. The electrons' responses are plain r²SCAN's. The spectrum is of independent electrons on a finer mesh, with the empty bands raised by HSE06's shift. Tauc's line is fitted where α is 30,000 to 200,000 per cm, and no gap is given where it ends well below the cells' lowest transitions. The index is at 633 nm, from ε∞ in a finite field, with that spectrum's dispersion.", "check_against_measurements": {"summary": "Against measurements on dense films and bulk glasses of oxides and oxynitrides, this method's mean error, and its root-mean-square error in a change, were: density 1% low and 5% (45 cases); Young's modulus 18% low and 21% (29 cases); index 1% high and 3% (34 cases); dielectric constant κ 3% low and 37% (76 cases); Tauc gap 13% low and 23% (31 cases, and 1 with no value). Over amorphous materials of all sorts, they were 1% high and 2% for 50 bond lengths, and 1% high and 13% for 53 coordination numbers. No formation energy or thermal conductivity was compared.", "properties": {"density": {"bar": "met", "least_change_taken_as_resolved": "12%"}, "Young's modulus": {"bar": "missed, with an error in a change of 21% (23% among films), against a bar of 11% and 64% for predicting no change", "least_change_taken_as_resolved": "26%"}, "refractive index": {"bar": "missed, with an error in a change of 4.1% among films, against a bar of 3.5% and 19% for predicting no change", "least_change_taken_as_resolved": "7%"}, "dielectric constant κ": {"bar": "missed, with an error in a change of 37% (45% among films), against a bar of 15% and 90% for predicting no change", "least_change_taken_as_resolved": "57%"}, "Tauc gap": {"bar": "missed, with an error in a change of 23%, against a bar of 9% and 39% for predicting no change", "least_change_taken_as_resolved": "26%"}, "mean bond length": {"bar": "missed, with an error in a change of 2.7% among films, against a bar of 2% and 22% for predicting no change", "least_change_taken_as_resolved": "4%"}, "mean coordination number": {"bar": "missed, with an error in a change of 13% (15% among films), against a bar of 10% and 69% for predicting no change", "least_change_taken_as_resolved": "17%"}}}, "known_limit": "In the comparison with measurements, five of nine films with much La or Zr had a calculated κ of 1.6 to 1.8 times the measured one, though two of LaLuO₃ had a third too little. So a rise in κ that comes from adding either may not be real.", "atoms_in_the_cell": {"Hf": 7, "La": 10, "O": 63, "Zr": 17}, "density_g_per_cm3": 6.711, "youngs_modulus_gpa": 110.959, "mean_coordination": 6.735, "mean_bond_length_angstrom": 2.259, "formation_energy_ev_per_atom": -3.748, "static_dielectric_constant": 25.651, "refractive_index": 2.15, "tauc_gap_ev": 5.154, "bulk_modulus_gpa": 115.605, "shear_modulus_gpa": 41.401, "electronic_dielectric_constant": 4.476, "hse06_gap_between_levels_at_gamma_ev": 5.167, "failures": [], "structure_from_the_learned_potential": {"cubic_cell_side_angstrom": 10.885, "positions_angstrom": {"Hf": [[4.763, 9.575, 8.441], [3.961, 8.481, 0.653], [5.417, 4.063, 2.795], [1.715, 5.948, 3.814], [2.314, 10.318, 2.844], [9.955, 0.815, 3.671], [7.266, 2.148, 4.924]], "La": [[7.208, 9.569, 6.073], [4.169, 1.335, 0.266], [10.574, 8.436, 1.309], [7.196, 6.553, 0.871], [6.661, 10.158, 2.434], [8.235, 4.278, 7.854], [9.5, 4.468, 3.111], [4.105, 1.231, 5.878], [4.09, 4.711, 6.287], [10.365, 0.643, 7.189]], "O": [[1.267, 4.726, 2.138], [2.136, 1.204, 1.471], [3.551, 3.421, 2.154], [2.04, 9.014, 1.208], [5.129, 5.175, 1.065], [3.078, 6.848, 10.714], [3.279, 3.336, 10.268], [7.063, 2.916, 9.794], [2.796, 1.092, 3.972], [4.694, 0.836, 8.576], [0.132, 5.073, 4.85], [1.471, 5.028, 10.185], [8.115, 8.943, 1.01], [6.263, 5.334, 6.878], [4.083, 5.693, 8.448], [2.503, 2.577, 7.107], [8.917, 6.849, 4.135], [8.84, 0.919, 5.499], [0.271, 10.625, 2.344], [3.002, 6.813, 5.282], [5.393, 8.115, 10.0], [7.25, 5.744, 9.59], [4.253, 10.34, 1.828], [9.931, 5.564, 8.931], [5.722, 8.116, 7.27], [0.334, 2.058, 4.844], [9.724, 6.295, 1.131], [7.232, 5.084, 2.885], [8.772, 8.385, 9.274], [3.998, 9.989, 6.561], [3.35, 9.093, 4.138], [2.466, 4.004, 4.62], [5.463, 8.025, 1.997], [9.073, 0.767, 0.8], [0.061, 2.913, 10.403], [0.587, 7.601, 6.448], [10.68, 10.159, 10.39], [0.914, 9.847, 4.803], [0.595, 7.523, 3.381], [6.711, 2.204, 6.913], [6.412, 7.945, 4.552], [9.42, 9.159, 6.616], [3.535, 9.936, 10.105], [5.226, 5.582, 4.353], [8.343, 1.973, 3.138], [10.625, 2.992, 7.601], [8.818, 3.926, 0.809], [6.246, 0.331, 4.63], [8.517, 6.515, 6.771], [3.252, 6.467, 2.528], [6.77, 10.134, 8.427], [6.029, 2.37, 1.819], [1.6, 1.034, 9.653], [1.732, 4.942, 7.536], [0.66, 7.816, 9.374], [10.832, 2.325, 2.335], [5.393, 2.978, 4.599], [8.737, 0.805, 8.827], [9.05, 9.763, 3.786], [1.33, 10.164, 7.498], [6.643, 0.407, 10.868], [8.156, 4.043, 5.235], [2.954, 8.29, 8.158]], "Zr": [[8.366, 10.116, 10.163], [4.559, 7.467, 3.832], [7.3, 6.014, 5.036], [9.871, 7.477, 7.926], [10.185, 8.336, 4.806], [3.081, 5.003, 0.808], [10.371, 4.901, 10.722], [0.855, 3.66, 6.075], [6.657, 1.305, 8.682], [5.836, 6.614, 8.544], [1.858, 2.663, 3.056], [1.712, 3.068, 9.048], [7.711, 2.268, 0.737], [2.195, 6.484, 8.807], [2.266, 8.844, 6.036], [0.254, 1.12, 0.519], [1.601, 9.711, 9.376]]}}, "structure_relaxed_by_dft": {"cubic_cell_side_angstrom": 10.875, "positions_angstrom": {"Hf": [[4.751, 9.563, 8.429], [3.964, 8.448, 0.652], [5.405, 4.07, 2.785], [1.722, 5.95, 3.797], [2.325, 10.306, 2.82], [9.943, 0.817, 3.666], [7.263, 2.155, 4.921]], "La": [[7.208, 9.57, 6.073], [4.181, 1.333, 0.275], [10.538, 8.447, 1.342], [7.196, 6.546, 0.847], [6.66, 10.117, 2.47], [8.235, 4.252, 7.844], [9.498, 4.469, 3.103], [4.101, 1.229, 5.875], [4.085, 4.716, 6.278], [10.388, 0.638, 7.164]], "O": [[1.249, 4.732, 2.12], [2.139, 1.204, 1.468], [3.542, 3.429, 2.155], [2.025, 9.021, 1.159], [5.124, 5.178, 1.056], [3.052, 6.841, 10.694], [3.286, 3.324, 10.253], [7.081, 2.904, 9.781], [2.77, 1.079, 3.975], [4.693, 0.832, 8.548], [0.137, 5.09, 4.835], [1.475, 5.007, 10.15], [8.104, 8.942, 1.018], [6.269, 5.322, 6.866], [4.082, 5.712, 8.43], [2.475, 2.551, 7.089], [8.917, 6.837, 4.124], [8.84, 0.923, 5.48], [0.285, 10.621, 2.357], [2.993, 6.809, 5.273], [5.387, 8.075, 10.002], [7.261, 5.721, 9.568], [4.244, 10.309, 1.833], [9.939, 5.549, 8.91], [5.717, 8.115, 7.253], [0.328, 2.078, 4.819], [9.724, 6.294, 1.135], [7.224, 5.076, 2.886], [8.72, 8.334, 9.303], [4.007, 9.974, 6.547], [3.324, 9.088, 4.135], [2.458, 4.023, 4.602], [5.463, 8.003, 2.002], [9.069, 0.761, 0.812], [0.064, 2.906, 10.401], [0.588, 7.59, 6.467], [10.647, 10.146, 10.368], [0.867, 9.85, 4.853], [0.614, 7.549, 3.398], [6.715, 2.204, 6.907], [6.408, 7.963, 4.538], [9.416, 9.166, 6.646], [3.558, 9.928, 10.11], [5.219, 5.584, 4.341], [8.321, 1.974, 3.122], [10.605, 2.994, 7.593], [8.811, 3.927, 0.801], [6.245, 0.331, 4.635], [8.505, 6.536, 6.751], [3.25, 6.485, 2.506], [6.761, 10.108, 8.453], [6.004, 2.378, 1.801], [1.599, 1.021, 9.647], [1.741, 4.937, 7.503], [0.651, 7.804, 9.375], [10.818, 2.318, 2.325], [5.392, 2.978, 4.585], [8.732, 0.788, 8.793], [9.042, 9.741, 3.781], [1.339, 10.149, 7.521], [6.642, 0.424, 10.851], [8.159, 4.039, 5.23], [2.953, 8.295, 8.163]], "Zr": [[8.352, 10.099, 10.144], [4.548, 7.471, 3.837], [7.296, 6.008, 5.023], [9.851, 7.466, 7.957], [10.17, 8.319, 4.835], [3.075, 4.995, 0.788], [10.371, 4.9, 10.719], [0.847, 3.672, 6.067], [6.657, 1.303, 8.679], [5.852, 6.606, 8.517], [1.852, 2.657, 3.054], [1.71, 3.045, 9.038], [7.709, 2.263, 0.756], [2.185, 6.474, 8.784], [2.252, 8.841, 6.047], [0.252, 1.118, 0.516], [1.609, 9.691, 9.406]]}}, "run_times": ["melt and quench on the learned potential PET-MAD-S 1.6 (with VASP's single points, to correct its pressure), 6 runs (97 to 103 atoms): 8,576 to 9,511 s each on 4 vCPUs (AMD EPYC).", "r²SCAN+rVV10 relaxation in VASP, 6 runs (97 to 103 atoms): 381 to 1,513 s each on 16 vCPUs (AMD EPYC, Intel Xeon).", "r²SCAN response to a field in VASP, 4 runs (97 to 103 atoms): 2,295 to 3,594 s each on 16 vCPUs (AMD EPYC).", "r²SCAN+rVV10 force constants in VASP, 4 runs (97 to 103 atoms): 618 to 905 s each on 16 vCPUs (AMD EPYC, Intel Xeon).", "r²SCAN+rVV10 elastic constants in VASP, 6 runs (97 to 103 atoms): 1,549 to 3,043 s each on 16 vCPUs (AMD EPYC, Intel Xeon).", "HSE06 levels in VASP, 4 runs (97 to 103 atoms): 376 to 631 s each on 16 vCPUs (AMD EPYC, Intel Xeon).", "r²SCAN optical spectrum in VASP, 4 runs (97 to 103 atoms): 767 to 1,223 s each on 16 vCPUs (AMD EPYC, Intel Xeon)."]}